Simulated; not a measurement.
{"formula": "ZrTiAs2", "space_group": "P-3m1", "property": "relaxed structure and formation energy", "method": {"name": "r²SCAN", "program": "dft", "known_error": "On compounds other than oxides and halides in our tests, it missed measured formation enthalpies by 0.06 eV per atom and volumes by 1.6% on average. Its competing phases and elements may have used any of our builds. Put on one zero, their energies agreed within 0.13 meV per atom in nine of ten, but about one magnetic run in fifty ended in another state."}, "notes": ["A learned potential took the relaxation's first steps, and DFT finished it. No distortion of lower symmetry was looked for, except any that an order of spins or orbitals brings, so the crystal may be unstable against one.", "The hull is built from a list of measured and predicted phases of these elements, in the same method. Most of those were relaxed by a learned potential and then loosely by DFT, which in a few left the potential's cell as it was.", "In our tests the cohesive energies of 22 transition metals missed by 0.4 eV per atom on average, and a compound carries its elements' errors in proportion.", "The states at the Fermi level are averaged over about 0.1 eV.", "A label such as As1 counts that element's sites, in the structure's order."], "structure": {"cell": {"a": 3.742, "c": 12.464}, "sites": [["Zr", "2d", "1/3", "2/3", 0.1247], ["Ti", "2d", "1/3", "2/3", 0.3904], ["As", "1a", 0, 0, 0], ["As", "1b", 0, 0, 0.5], ["As", "2d", "1/3", "2/3", 0.7353]], "relaxed_in": "r²SCAN", "before_relaxation": {"source": "a calculated one from the Open Quantum Materials Database", "space_group": "P-3m1", "cell": {"a": 3.747, "c": 12.52}, "sites": [["Zr", "2d", "1/3", "2/3", 0.1249], ["Ti", "2d", "1/3", "2/3", 0.3908], ["As", "1a", 0, 0, 0], ["As", "1b", 0, 0, 0.5], ["As", "2d", "1/3", "2/3", 0.7347]]}}, "values": {"formation_energy_eV_per_atom": -1.182, "energy_above_hull_meV_per_atom": 14, "cohesive_energy_eV_per_atom": 5.21, "band_gap_eV": 0.0, "states_at_fermi_level_per_eV_per_atom": 0.41, "unenhanced_sommerfeld_coefficient_mJ_per_K2_per_mol_of_atoms": 0.97, "density_g_per_cm3": 6.35, "volume_Å3_per_atom": 18.89, "magnetic_order": "none", "dimensions_of_bonding": 3, "is_polar": false, "nearest_neighbours_Å": {"Ti–As": 2.56, "Zr–As": 2.66}, "neighbours": {"Zr": "6 As (3 at 2.66 and 3 at 2.78 Å), 1 Ti at 3.31 Å and 9 Zr (6 at 3.74 and 3 at 3.79 Å) [ZrAs₆ octahedron, angles 85 to 93°]", "Ti": "6 As (3 at 2.56 and 3 at 2.67 Å), 1 Zr at 3.31 Å and 3 Ti at 3.48 Å [TiAs₆ octahedron]", "As1": "6 Zr at 2.66 Å", "As2": "6 Ti at 2.56 Å", "As3": "3 Ti at 2.67 Å and 3 Zr at 2.78 Å"}, "lowest_mixture_of_other_formulas": [{"formula": "TiAs", "space_group": "P6_3/mmc", "share_of_atoms": 0.5, "formation_energy_eV_per_atom": -1.06, "structure_is_from": "the Materials Project"}, {"formula": "ZrAs", "space_group": "P6_3/mmc", "share_of_atoms": 0.5, "formation_energy_eV_per_atom": -1.332, "structure_is_from": "the Materials Project"}], "energy_above_that_mixture_meV_per_atom": 14}, "notes_on_the_results": {"notes": ["Through its 6 As, Zr shares a face with 1 Ti, edges with 9 Zr, and corners with 3 Zr (Zr–As–Zr 180°) and 6 Ti. Through its 6 As, Ti shares a face with 1 Zr, edges with 9 Ti, and corners with 6 Zr and 3 Ti (Ti–As–Ti 180°).", "The formation energy is relative to ω-Zr (lower in r²SCAN than its usual form), ω-Ti (lower in r²SCAN than its usual form) and black As (not its usual form).", "Another structure of this formula, one from OQMD in space group P6_3mc, lies 5 meV per atom below the crystal. That structure has a formation energy of −1.187 eV per atom and 18.9 Å³ per atom, and is listed with 8 atoms in its primitive cell. On its own mesh of k-points, that structure's gap is zero in r²SCAN.", "No lower state came from starting with parallel or opposed spins."]}, "run_times": {"relaxation_and_ground_state": ["The learned potential PET-MAD, first guess at the structure, which DFT may not use (8 atoms): 15 s on 4 vCPUs (AMD EPYC).", "r²SCAN single point, 9 runs (8 atoms): from 8 s (225 k-points, light settings) to 25 s (225 k-points, spin-polarised, light settings) on 4 vCPUs (Intel Xeon), summing to 2.2 min.", "r²SCAN single point, 3 runs (16 atoms, spin-polarised, light settings): from 12 s to 24 s (both of those: 144 k-points) on 16 vCPUs (Intel Xeon), summing to 53 s.", "r²SCAN relaxation (8 atoms, 300 k-points, 5 steps): 8 s on 16 vCPUs (Intel Xeon).", "r²SCAN single point with band energies (8 atoms, 432 k-points, bands at 184 k-points): 14 s on 16 vCPUs (Intel Xeon).", "Together these used 30 vCPU-minutes."]}}